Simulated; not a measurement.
{"formula": "Y2FeSi4", "space_group": "Amm2", "property": "electric field gradients and quadrupole couplings", "method": {"name": "r²SCAN", "program": "dft", "known_error": "In our tests on 74 crystals, none a known magnet or with a U, 83 quadrupole couplings lay typically 10% from the measured ones, but small ones can be far off, and in four salts with nearly degenerate d orbitals Fe's Mössbauer splittings were mostly 1.6 to 3 times too large."}, "notes": ["The gradients are for atoms at rest. Vzz is the tensor's principal value of largest size. A site's number counts its element's sites in the structure's order.", "The gradients are those of the magnetic state, whose order, uneven filling of the orbitals or slight distortion can give a site a gradient or an asymmetry that the structure's symmetry forbids. Where it makes a site's atoms differ, the largest is given.", "The remaining notes are on the crystal's structure and ground state.", "r²SCAN puts the magnetic metals Cr, Fe and Co too low in energy beside many of their compounds, so one that has been made can seem unstable, most of all where that element is among its competing phases.", "r²SCAN can give a metal moments that are too large, or that the real one lacks, and can choose the wrong order."], "structure": {"cell": {"a": 3.947, "b": 4.1, "c": 15.674}, "sites": [["Y", "2a", 0, 0, 0], ["Y", "2b", 0.5, 0, 0.2084], ["Fe", "2a", 0, 0, 0.7963], ["Si", "2a", 0, 0, 0.358], ["Si", "2a", 0, 0, 0.6502], ["Si", "2b", 0.5, 0, 0.5561], ["Si", "2b", 0.5, 0, 0.8613]], "relaxed_in": "r²SCAN", "starting_structure": "a calculated one from the Alexandria database"}, "values": {"sites": {"Y1": {"Vzz_1e21_V_per_m2": 2.28, "asymmetry": 0.68}, "Y2": {"Vzz_1e21_V_per_m2": 1.88, "asymmetry": 0.74}, "Fe": {"Vzz_1e21_V_per_m2": -2.88, "asymmetry": 0.78, "Vzz_axis": "along a"}, "Si1": {"Vzz_1e21_V_per_m2": 6.15, "asymmetry": 0.1}, "Si2": {"Vzz_1e21_V_per_m2": 1.91, "asymmetry": 0.04}, "Si3": {"Vzz_1e21_V_per_m2": -3.35, "asymmetry": 0.03}, "Si4": {"Vzz_1e21_V_per_m2": 8.28, "asymmetry": 0.06}}}, "ground_state": {"method": "r²SCAN", "program": "dft", "energy_above_hull_meV_per_atom": 71, "magnetic_order": "antiferromagnetic"}, "notes_on_the_results": {"notes": ["By Löwdin's projections, Fe's d orbitals hold 7.04 electrons, and dxy + dx²−y² − (dxz + dyz)/2 − dz² is −0.12, with z along the axis of Vzz. These counts move charge from anions to cations, so they compare only between sites with like neighbours, and to about 0.03 electron. A positive imbalance makes Vzz more positive, but uneven p orbitals, which aren't counted, often outweigh it.", "At Y1, Y2, Si1, Si2, Si3 and Si4, a coarser mesh of k-points may change the gradient by up to a quarter, or by 0.04 × 10²¹ V/m² where it is small."]}, "run_times": {"this_property": ["r²SCAN single point with electric field gradients, 2 runs (14 atoms, spin-polarised): 74 s (384 k-points) and 2.3 min (768 k-points) on 16 vCPUs (AMD EPYC).", "r²SCAN single point (14 atoms, 384 k-points, spin-polarised): 77 s on 16 vCPUs (AMD EPYC).", "Together these used 78 vCPU-minutes."]}}